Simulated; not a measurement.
{"formula": "Th2Ga", "space_group": "I4/mcm", "property": "orbital make-up of the electronic states", "method": {"name": "r²SCAN, with Löwdin's projections of the states", "program": "our DFT code", "known_error": "In our tests on 61 crystals, our DFT code and VASP agreed within 0.05 eV on a centre and 1 point on a share nine times in ten, but another choice of orbitals often changes a share by 10 to 60% of itself, and typically moves a centre by 0.1 eV, or by 0.3 for an early metal's d and 0.7 for a metal's p."}, "notes": ["Our DFT code projects the states on free atoms' orbitals, made orthogonal by Löwdin's method, and our own script averages over energy, so counts and shares are approximate.", "A shell's centre is the mean energy of the middle 80% of its filled states, over all its element's atoms, and its marks are the means around their 10% and 90% points. Its count includes its share of the bonds, so a formally empty shell has one too.", "Energies are from the Fermi level, and states are counted down to −12 eV, or −17 for Th 6d, Ga 4s and Ga 4p. A shell may have gaps between its marks, so its centre is a mean and needn't be a level. Weight in a distant band can pull a mark far out, and the centre too.", "Densities of states are of both spins, and are converged to about 5%, except beside narrow peaks and in dips. Those at the Fermi level are averaged over about 0.1 eV, so beside a steep edge they take in its tail.", "The rest of the states lies in shells that aren't named, such as most elements' outer s, or in no orbital, as between the atoms. Most metals' empty p shells aren't projected on, so their neighbours' counts and shares take in part of that weight.", "The d shell of Th is wide enough to take in part of the neighbours' states, so its weight in the filled states and at the Fermi level can be too high.", "The f shell of Th is empty in the free atom, so its count is mixed in from other states, and its weight in the filled states and at the Fermi level depends much on the projection.", "These states are calculated without spin–orbit coupling, which would split Th 5f and Th 6d."], "values": {"filled_shells": {"Th 6d": {"electrons_per_atom": 2.9, "centre_eV": -1.35, "lower_mark_eV": -4.0, "upper_mark_eV": -0.3}, "Th 5f": {"electrons_per_atom": 0.4, "centre_eV": -0.9, "lower_mark_eV": -2.8, "upper_mark_eV": -0.2}, "Ga 4s": {"electrons_per_atom": 1.1, "centre_eV": -6.05, "lower_mark_eV": -7.4, "upper_mark_eV": -2.8}, "Ga 4p": {"electrons_per_atom": 2.0, "centre_eV": -1.77, "lower_mark_eV": -4.5, "upper_mark_eV": -0.4}}, "states_at_the_fermi_level_per_eV_per_atom": 0.88, "mean_states_per_eV_per_atom_in_ranges_from_the_fermi_level": {"−1.5 to 0 eV": 1.23, "−0.3 to 0 eV": 1.01, "0 to 0.3 eV": 0.92, "0 to 1.5 eV": 1.1}, "shares_at_the_fermi_level_percent": {"Th 6d": 56, "Ga 4p": 17, "Th 5f": 16, "Ga 4s": 2, "the rest": 10}, "states_at_the_fermi_level_per_eV_per_atom_of_its_element": {"Th 6d": 0.73, "Th 5f": 0.21, "Ga 4s": 0.047, "Ga 4p": 0.44}}, "structure": {"cell": {"a": 7.546, "c": 5.848}, "sites": [["Th", "8h", 0.1585, 0.6585, 0], ["Ga", "4a", 0, 0, 0.25]], "relaxed_in": "r²SCAN", "starting_structure": "a measured one from the Crystallography Open Database"}, "ground_state": {"method": "r²SCAN", "program": "our DFT code", "energy_above_hull_meV_per_atom": 0, "magnetic_order": "none"}, "notes_on_the_results": {"notes": ["Within 1.5 eV of the Fermi level the density of states, per eV and atom and averaged over about 0.1 eV, is highest (2.13) at the upper end of that range. Within 1.5 eV of the Fermi level it is lowest (0.81) at +0.55 eV."]}, "run_times": {"this_property": ["Our DFT code, r²SCAN single point with density of states (6 atoms, 8×8×8 k-mesh, 14×14×14 k-mesh for the density of states): 15 s on 16 vCPUs (AMD EPYC)."]}}